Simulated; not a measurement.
{"formula": "HgIn4P4S", "space_group": "R3m", "property": "infrared spectrum", "method": {"name": "r²SCAN+rVV10, from the harmonic vibrations at Γ and the Born charges, with the response to a field in r²SCAN", "program": "dft", "known_error": "In our tests of r²SCAN on 200 measured infrared and Raman lines of 41 crystals, half of the frequencies were within 1.6% and nine in ten within 7%, soft ones worst, but no intensity was compared with a measurement."}, "notes": ["By symmetry, the optical modes are 9A1 + 9E, seen in both Raman and infrared spectra.", "Only a few kinds of bond are examined in naming a mode's motion, so it may also stretch others.", "The lines are at their harmonic, transverse frequencies. Stability away from Γ wasn't calculated. Intensities are areas, averaged over directions and for a mole of the formula as it's written. A relative one has the largest as 100. Brackets give the direction of the field that is absorbed. Only the main shares of the kinetic energy are given.", "The values leave out spin–orbit coupling.", "The remaining notes are on the crystal's structure and ground state.", "Without spin–orbit coupling, a narrow gap in r²SCAN+rVV10 of a compound of Sb, Te, Hg or Tl can be too wide as well as too narrow."], "caution": "Some of these results are doubtful; see the notes after them.", "structure": {"cell": {"a": 4.158, "c": 51.099}, "sites": [["Hg", "3a", 0, 0, 0], ["In", "3a", 0, 0, 0.1974], ["In", "3a", 0, 0, 0.3976], ["In", "3a", 0, 0, 0.5969], ["In", "3a", 0, 0, 0.7975], ["P", "3a", 0, 0, 0.0481], ["P", "3a", 0, 0, 0.2474], ["P", "3a", 0, 0, 0.4477], ["P", "3a", 0, 0, 0.8475], ["S", "3a", 0, 0, 0.6455]], "relaxed_in": "r²SCAN+rVV10", "starting_structure": "a calculated one, made by putting other elements into a structure from the Materials Project or the Crystallography Open Database and relaxing it with the learned potential PET-OMat"}, "values": {"infrared_active_lines": 18, "strongest_line_cm-1": 304, "its_intensity_km_per_mol": 1537, "total_intensity_km_per_mol": 3974, "highest_polar_longitudinal_frequency_cm-1": 342, "lines": [{"frequency_cm-1": 22, "symmetry": "E (⊥ c)", "relative_intensity": 0, "raman_active": true, "kinetic_energy": "Hg 69%, In 22%"}, {"frequency_cm-1": 36, "symmetry": "E (⊥ c)", "relative_intensity": 0, "raman_active": true, "kinetic_energy": "In 81%, P 19%"}, {"frequency_cm-1": 44, "symmetry": "E (⊥ c)", "relative_intensity": 0, "raman_active": true, "kinetic_energy": "In 81%, P 19%"}, {"frequency_cm-1": 52, "symmetry": "E (⊥ c)", "relative_intensity": 0, "raman_active": true, "kinetic_energy": "In 82%, P 18%"}, {"frequency_cm-1": 81, "symmetry": "A1 (∥ c)", "relative_intensity": 0, "raman_active": true, "kinetic_energy": "Hg 51%, In 37%"}, {"frequency_cm-1": 96, "symmetry": "A1 (∥ c)", "relative_intensity": 0, "raman_active": true, "kinetic_energy": "In 82%"}, {"frequency_cm-1": 136, "symmetry": "A1 (∥ c)", "relative_intensity": 0, "raman_active": true, "kinetic_energy": "In 74%, Hg 18%"}, {"frequency_cm-1": 156, "symmetry": "A1 (∥ c)", "relative_intensity": 0, "raman_active": true, "kinetic_energy": "In 95%"}, {"frequency_cm-1": 167, "symmetry": "E (⊥ c)", "relative_intensity": 37, "raman_active": true, "kinetic_energy": "S 92%"}, {"frequency_cm-1": 288, "symmetry": "A1 (∥ c)", "relative_intensity": 87, "raman_active": true, "kinetic_energy": "P 50%, S 28%, In 20%"}, {"frequency_cm-1": 304, "symmetry": "E (⊥ c)", "relative_intensity": 100, "raman_active": true, "kinetic_energy": "P 80%, In 20%"}, {"frequency_cm-1": 307, "symmetry": "E (⊥ c)", "relative_intensity": 0, "raman_active": true, "kinetic_energy": "P 81%, In 19%"}, {"frequency_cm-1": 310, "symmetry": "E (⊥ c)", "relative_intensity": 18, "raman_active": true, "kinetic_energy": "P 81%, In 19%"}, {"frequency_cm-1": 312, "symmetry": "E (⊥ c)", "relative_intensity": 12, "raman_active": true, "kinetic_energy": "P 82%, In 18%"}, {"frequency_cm-1": 328, "symmetry": "A1 (∥ c)", "relative_intensity": 1, "raman_active": true, "kinetic_energy": "P 84%"}, {"frequency_cm-1": 333, "symmetry": "A1 (∥ c)", "relative_intensity": 0, "raman_active": true, "kinetic_energy": "P 90%"}, {"frequency_cm-1": 334, "symmetry": "A1 (∥ c)", "relative_intensity": 0, "raman_active": true, "kinetic_energy": "P 88%"}, {"frequency_cm-1": 341, "symmetry": "A1 (∥ c)", "relative_intensity": 0, "raman_active": true, "kinetic_energy": "S 46%, P 42%", "motion": "stretches In–S and Hg–P"}]}, "ground_state": {"method": "r²SCAN+rVV10", "program": "dft", "energy_above_hull_meV_per_atom": 26, "magnetic_order": "none"}, "notes_on_the_results": {"notes": ["The second strongest line, at 288 cm⁻¹, is 87% as strong as the strongest, so a small error could make them change places.", "The Born charges, as means over directions and each element's atoms, are 2.46 for Hg, 2.62 for In, −2.49 for P and −2.96 for S. A line's dipole needn't follow from the mean Born charges, since their principal values run from −2.61 to −1.78 for P."]}, "run_times": {"this_property": ["r²SCAN+rVV10 finite-difference Γ-point phonons with their ground state (10 atoms, 196 k-points): 78 s on 16 vCPUs (AMD EPYC).", "r²SCAN DFPT permittivity and Born charges with their ground state (10 atoms, 196 k-points, further k-points of its own for the field's response): 1.8 min on 16 vCPUs (AMD EPYC).", "Together these used 49 vCPU-minutes."]}}